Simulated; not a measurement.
{"formula": "La(CN2)Cl", "space_group": "P2_1/m", "property": "point defect", "of": {"defect": "interstitial Cl"}, "method": {"name": "HSE06 supercell at one k-point, with the atoms held where r²SCAN left them after a search in PBEsol, and corrected for its size", "program": "VASP 6.6.1, with our DFT code for the band gap and the permittivities, and pydefect 0.10.1 for the correction"}, "notes": ["Charges from +1 to −1 were calculated, in a supercell of 60 atoms whose images lie 9.7 Å apart. There, at one mean-value k-point, away from Γ, VASP relaxed nine defect structures with PBEsol, and then, with r²SCAN, the best at each charge that the defect held. A relaxation stops, often at its first step in the second functional, once it is predicted to gain under 4 meV more in the first or 8 meV in the second, and that gain is counted. One that runs out of steps may have up to 50 meV left. The size correction (after Kumagai and Oba) uses a static permittivity of 11.7 to 17.7 by axis.", "Only its likeliest places were calculated, so a lower one may have been missed. Only the nearest neighbours are listed, so longer bonds may be left out.", "The remaining notes are on the crystal's structure and ground state.", "The gap in r²SCAN is typically 20 to 30% too narrow, by our tests."], "caution": "Some of these results are doubtful; see the notes after them.", "values": {"host_band_gap_eV": 4.66, "stable_charges": [1, -1], "transition_levels": [{"charges": "+1/-1", "above_valence_band_eV": 1.46, "below_conduction_band_eV": 3.2}]}, "structure": {"cell": {"a": 5.338, "b": 4.035, "c": 7.589, "beta": 100.43}, "sites": [["La", "2e", 0.1781, 0.25, 0.236], ["C", "2e", 0.3466, 0.25, 0.8588], ["N", "2e", 0.1225, 0.25, 0.881], ["N", "2e", 0.5676, 0.25, 0.841], ["Cl", "2e", 0.7445, 0.25, 0.4567]], "relaxed_in": "r²SCAN", "starting_structure": "a measured one from the Crystallography Open Database"}, "ground_state": {"method": "r²SCAN", "program": "our DFT code", "energy_above_hull_meV_per_atom": 0, "magnetic_order": "none"}, "notes_on_the_results": {"notes": ["VASP then ran HSE06 on four of the defect's structures and on the perfect cell, with the atoms held. Those are the states that were stable in r²SCAN or might become so, and the hybrid hasn't tested any other charge. The valence-band top is the perfect cell's highest level, moved by r²SCAN's step from its k-point to the true top, and the gap of 4.7 eV is HSE06's by our DFT code.", "As the Fermi level rises through the gap, the defect's charge goes from +1 to −1. (+1/−1) lies 1.46 eV above the valence-band top and 3.20 eV below the conduction-band bottom. It takes more than one electron at once (negative U), and there the charge 0 lies 0.30 eV higher.", "Counting from the valence-band top, the study from r²SCAN's energies, in the same gap, has (+1/−1) at 1.41 eV.", "At a charge of −1, it has 3 C at 2.56 to 2.64 Å, 6 N at 2.61 to 2.87 Å, 4 La at 2.76 to 3.15 Å and 1 Cl at 3.12 Å, and one N atom has moved 1.0 Å away from it. At a charge of +1, it has 2 N at 1.98 Å.", "Much of the conduction-band bottom lies on La, whose 4f levels r²SCAN misplaces, so the defect's levels are less sure than usual.", "HSE06 often makes so wide a gap too narrow, by a few tenths of an eV or, in the widest, by over 2 eV, so levels may lie further from one edge or both than is given, and one just inside the true gap may be missed."], "on_the_method": {"known_error": "This sort of defect wasn't checked systematically, but donors' levels deeper than 0.1 eV were 0.3 eV from measured ones on average, and anion vacancies' 0.5 eV."}}, "run_times": {"this_property": ["Our DFT code, r²SCAN single point (10 atoms, 60 k-points): 7 s on 4 vCPUs (Intel Xeon 6975P-C).", "Our DFT code, HSE06 single point with band energies (10 atoms, 36 k-points, bands at 3 k-points): 48 s on 16 vCPUs (Intel Xeon).", "Our DFT code, r²SCAN single point with band energies (10 atoms, 120 k-points, bands at 4 k-points): 4 s on 4 vCPUs (AMD EPYC).", "Our DFT code, r²SCAN DFPT Γ-point phonons, permittivity and Born charges with their ground state (10 atoms, 60 k-points, further k-points of its own for the field's response): 21 s on 16 vCPUs (AMD EPYC).", "pydefect, finite-size charge corrections, 22 runs: 2 to 6 s each on 4 vCPUs, summing to 66 s.", "Its runs, timed or not, include those on the perfect crystal, and the semilocal search for the defect's structures."]}}